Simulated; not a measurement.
{"formula": "K3PuF6", "space_group": "P2_1/c", "property": "relaxed structure and formation energy", "method": {"name": "r²SCAN", "program": "dft", "known_error": "On compounds of Pa to Cm in our tests, with or without rVV10, it missed over 50 measured formation enthalpies by 0.07 to 0.08 eV per atom and 147 volumes by 2.2% on average."}, "notes": ["A learned potential took the relaxation's first steps, and DFT finished it. No distortion of lower symmetry was looked for, except any that an order of spins or orbitals brings, so the crystal may be unstable against one.", "The values with spin–orbit coupling rest on a further run, with no atom moved and the spins started along c. All the others leave it out. With Pa to Cm we haven't tested the coupling's effect on the formation energy against measurement, and it can differ much between functionals and between programs.", "The hull is built from a list of measured and predicted phases of these elements, in the same method. Most of those were relaxed by a learned potential and then loosely by DFT, which in a few left the potential's cell as it was.", "In our tests the cohesive energies of Th to Cm missed by up to 1 eV per atom.", "The density takes Pu's mass number as 244.", "A label such as K1 counts that element's sites, in the structure's order.", "The formation energy is relative to bcc K, distorted δ-Pu (not its usual form, antiferromagnetic in r²SCAN, unlike the real metal) and F₂ molecules.", "Our list of phases has no other structure of this formula, so none was compared.", "A partly filled 5f shell has several states in r²SCAN, and a calculation can end in one that is up to 0.1 eV per atom above the lowest, with another gap and another ranking of the magnetic orders.", "The moments on plutonium are the spins alone, without the orbital moment, which opposes the spin and is usually as large or larger. The real moments on plutonium, and their order, may be quite different, or they may vanish. With five 5f electrons plutonium's real moment is about 1 μB at most, and with six it is zero, so a larger spin here doesn't mean a larger real moment.", "Plutonium has no stable isotope, so this crystal is radioactive.", "With spin–orbit coupling a gap in r²SCAN is usually too narrow, so it needn't be nearer the real one than the gap without.", "r²SCAN can choose the wrong magnetic order, or give one to a crystal that really has none."], "caution": "Some of these results are doubtful; see the notes after them.", "structure": {"cell": {"a": 6.448, "b": 6.66, "c": 10.852, "beta": 123.51}, "sites": [["K", "2a", 0, 0, 0], ["K", "4e", 0.2136, 0.054, 0.7334], ["Pu", "2d", 0.5, 0, 0.5], ["F", "4e", 0.1626, 0.1744, 0.4554], ["F", "4e", 0.2284, 0.7281, 0.4107], ["F", "4e", 0.4016, 0.0784, 0.2697]], "relaxed_in": "r²SCAN", "before_relaxation": {"source": "a calculated one from the Alexandria database", "space_group": "P2_1/c", "cell": {"a": 6.537, "b": 6.715, "c": 11.124, "beta": 123.72}, "sites": [["K", "2a", 0, 0, 0], ["K", "4e", 0.2173, 0.0494, 0.7349], ["Pu", "2d", 0.5, 0, 0.5], ["F", "4e", 0.1634, 0.1753, 0.4536], ["F", "4e", 0.2338, 0.7297, 0.414], ["F", "4e", 0.3996, 0.0761, 0.273]]}}, "values": {"formation_energy_eV_per_atom": -3.416, "energy_above_hull_meV_per_atom": 37, "cohesive_energy_eV_per_atom": 4.52, "band_gap_eV": 1.41, "gap_is_direct": true, "least_direct_gap_eV": 1.41, "density_g_per_cm3": 4.06, "volume_Å3_per_atom": 19.43, "magnetic_order": "ferromagnetic", "kind_of_order_is_decided_in_this_method": false, "net_moment_μB_per_formula_unit": 5.0, "formation_energy_with_spin_orbit_eV_per_atom": -3.403, "band_gap_with_spin_orbit_eV": 1.17, "dimensions_of_bonding": 3, "is_polar": false, "nearest_neighbours_Å": {"Pu–F": 2.27, "K–F": 2.57}, "neighbours": {"K1": "6 F (2 at 2.57, 2 at 2.64 and 2 at 2.68 Å) [KF₆ octahedron, angles 78 to 102°]", "K2": "7 F at 2.63 to 3.17 Å [1 more F at 3.72 Å]", "Pu": "6 F (4 at 2.27 and 2 at 2.33 Å) [PuF₆ octahedron, angles 84 to 96°]", "F1": "1 Pu at 2.27 Å and 4 K (2 at 2.57 to 2.63 and 2 at 2.96 to 3.17 Å)", "F2": "1 Pu at 2.33 Å and 3 K (1 at 2.64, 1 at 2.65 and 1 at 2.78 Å)", "F3": "1 Pu at 2.27 Å and 3 K (1 at 2.65, 1 at 2.66 and 1 at 2.68 Å)"}, "shortest_distances_of_other_pairs_Å": {"K–K": 3.64, "K–Pu": 3.83}, "lowest_mixture_of_other_formulas": [{"formula": "KPuF4", "space_group": "Pnma", "share_of_atoms": 0.6, "formation_energy_eV_per_atom": -3.803, "structure_is_by_analogy": true}, {"formula": "KF", "space_group": "Fm-3m", "share_of_atoms": 0.4, "formation_energy_eV_per_atom": -2.929, "structure_is_from": "the Materials Project"}], "energy_above_that_mixture_meV_per_atom": 37}, "notes_on_the_results": {"notes": ["The lowest orders that were compared lie within 1 meV per magnetic atom of each other, so in this method the crystal would order only below about 10 K, if at all, unless other pairs of spins couple more strongly.", "The relaxed crystal is itself among the listed phases, one from Alexandria.", "The magnetic order is undecided, since the lowest states are too close to rank with confidence.", "The band gap is direct, at the zone-boundary point k = (0, 0.5, 0.5). Both edges of the gap belong to the majority spin. The valence bands are as high at Γ, to within 0.01 eV. The conduction bands are as low at the zone-boundary point k = (0.5, 0, 0), to within 0.01 eV. r²SCAN puts the filled 5f levels of plutonium too high and the empty ones too low, so the real gap may be much wider than r²SCAN's, as it was by 1.5 to 2 eV in our tests of three dioxides. Here k is in the reciprocal axes of the conventional cell."]}, "run_times": {"relaxation_and_ground_state": ["The learned potential PET-OMat, first guess at the structure, which DFT may not use (20 atoms): 11 s on 4 vCPUs (AMD EPYC).", "r²SCAN single point, 6 runs (20 atoms, spin-polarised): from 63 s to 89 s (both of those: 18 k-points, light settings) on 4 vCPUs, summing to 7.1 min.", "r²SCAN single point, 9 runs (spin-polarised): from 25 s (40 atoms, 12 k-points, light settings) to 1.7 min (40 atoms, 48 k-points) on 16 vCPUs (AMD EPYC), summing to 7.2 min.", "r²SCAN relaxation (20 atoms, 24 k-points, spin-polarised, 6 steps): 1.9 min on 16 vCPUs (AMD EPYC).", "r²SCAN single point with band energies, 3 runs (20 atoms, spin-polarised): from 25 s (18 k-points, bands at 14 k-points) to 3.1 min (96 k-points, bands at 79 k-points) on 16 vCPUs, summing to 4.3 min.", "r²SCAN+SOC single point with band energies, 2 runs (20 atoms, 18 k-points): 2.1 min (bands at 14 k-points) and 18 min (with a search for the band edges over many further k-points) on 16 vCPUs.", "Together these used 9.4 vCPU-hours."]}}